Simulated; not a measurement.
{"material": "amorphous SiO₂/largely crystalline HfO₂ with an oxide layer of 75% Ce and 25% Ta", "family": "dipole layers between amorphous silica and largely crystalline hafnia", "design": {"dopant": "Ce", "codopant": "Ta", "share": 25}, "added_cations_1e14_per_cm2": {"Ce": 5.44, "Ta": 1.81}, "method": "Learned potentials made this structure. NEP89 quenched the two films, and PET-MAD relaxed them, and then, with every mass set to 25 u, melted the middle of the stack at 5000 K, held it at 3200 K for 4.5 ps, cooled it to 1400 K in 9 ps and then to 100 K, and relaxed it. r²SCAN at 500 eV (PAW, Γ point, dipole correction) then relaxed it for up to 12 steps, towards 0.12 eV/Å. Atoms tagged 0 stayed where the potentials put them, and those tagged 2 moved as one body. The undoped stacks' and crystalline oxides' values were calculated beforehand in the DFT code, with the same PAW files. A threshold shift is the vacuum step of a blank, which is the same stack with a layer of HfO₂, less this stack's.", "check_against_measurements": "This method missed its check: for six elements, differences between mean shifts were 0.32 V off, where 0.25 was allowed and predicting no change gives 0.44. That supports a large change's direction, and not its size. The other quantities are unchecked. No measured shift was compared for Ce.", "limits": "There is no silicon channel, gate metal or fixed charge, and the layer was put at the interface by hand. The potentials have no explicit long-range electrostatics. PET-MAD's energies favour large dipoles more than r²SCAN's do, so it probably exaggerates differences between layers. The slab's free faces can set its gap. The melt's height is fixed by an assumed volume for each oxide, which the added thickness mostly repeats.", "note": "This is one small glass. Its step scatters from glass to glass by 0.6 to 1.2 V, depending on the layer, so only the mean of many is a prediction. A state's shares are as the DFT code divides it among the atoms, and another division would give other shares.", "zero_of_the_shifts": "The blank only adds HfO₂ to HfO₂, which should shift nothing, yet its vacuum step lies 0.26 ± 0.05 V from that of the stack with no layer, for an unknown cause. So the zero of these shifts is unsure by about that much, and those from the blank were mostly more negative than the measured ones.", "threshold_shift_of_all_cells_V": {"mean": -0.373, "standard_error": 0.055, "cells": 120, "mean_from_the_stack_with_no_layer": -0.098}, "r2SCAN": {"vacuum_step_hafnia_less_silica_eV": -0.975, "slab_gap_eV": 1.915, "highest_filled_state_shares": {"O": 0.9, "Si": 0.0, "Hf": 0.02, "Ta": 0.0, "Ce": 0.08}, "lowest_empty_state_shares": {"O": 0.03, "Si": 0.0, "Hf": 0.0, "Ta": 0.0, "Ce": 0.97}, "threshold_shift_V": 0.521, "largest_force_left_eV_per_angstrom": 0.107, "dopants": {"Ce": {"effective_coordination_number": 4.97, "oxygen_bond_angstrom": 2.206, "share_of_its_oxygens_on_Si": 0.2, "share_of_its_oxygens_on_Hf": 0.64}, "Ta": {"effective_coordination_number": 5.39, "oxygen_bond_angstrom": 1.97, "share_of_its_oxygens_on_Si": 0.1, "share_of_its_oxygens_on_Hf": 0.8}}, "Si_O_Si_bridges": 44, "oxygens_on_one_Si": 8, "O_O_bonds": 0}, "structure_from_the_learned_potentials": {"cell_angstrom": [10.5, 10.5, 30.0], "elements": "O O Si Si Si O O O Si O O Si O O Si O Si O Si Si O O O O O Si O Si O O O O Si O Si Si O O Si O O O O Si O O O O O O Si O O Si O O O O O O Si O Si O Si Si O O O Si Si O O O O O O O Hf O O Hf O Hf O Hf Hf O Hf O Hf Hf O O Hf O O O Hf O O O O O O Hf O O Hf O O Hf O O Hf O Hf O Hf O Hf Hf Hf O Hf O Hf O O O Hf O O O O O O O O O Hf O O Hf Ta Ce O O Ce Ce O O O Ta O O O Ce O Ce O O O O O O Ce O O", "tags": "1110001110011001101110100001111000000010001001111010111100111110101110002211112111212211122112112221222112211121111121111221221112121211221111121111111111111111111111111", "positions_angstrom": [[5.174, 9.067, 10.954], [9.481, 0.571, 10.84], [0.917, 6.249, 11.185], [5.177, 0.056, 6.98], [10.236, 8.836, 7.366], [8.065, 0.122, 8.679], [1.251, 4.734, 11.824], [3.451, 0.43, 10.295], [6.178, 1.241, 12.434], [1.141, 4.42, 7.759], [4.697, 5.555, 5.799], [1.107, 3.101, 11.602], [8.223, 4.415, 13.553], [2.021, 5.082, 5.394], [1.091, 3.98, 6.193], [1.662, 7.659, 14.459], [5.112, 8.982, 12.61], [6.965, 6.523, 6.942], [9.011, 9.911, 9.817], [4.629, 4.092, 9.353], [1.086, 6.259, 9.58], [5.476, 10.496, 8.543], [8.199, 6.739, 9.34], [4.266, 1.364, 6.58], [8.49, 2.088, 6.95], [3.159, 6.142, 5.925], [2.283, 10.496, 5.609], [5.013, 10.459, 10.1], [7.805, 3.568, 18.734], [1.719, 2.592, 10.199], [5.473, 4.137, 10.696], [9.384, 10.019, 6.57], [2.674, 8.983, 6.123], [4.204, 9.258, 6.7], [2.622, 1.268, 6.593], [8.585, 3.684, 6.606], [8.774, 4.814, 7.786], [2.877, 6.382, 7.512], [2.832, 1.675, 9.464], [6.706, 0.15, 6.373], [2.934, 7.616, 5.241], [1.292, 8.655, 6.954], [7.914, 1.851, 16.905], [8.154, 0.487, 7.101], [1.854, 2.555, 6.014], [8.375, 8.781, 10.81], [3.24, 4.915, 9.535], [5.98, 10.278, 13.103], [1.772, 2.054, 12.677], [9.471, 7.399, 7.173], [5.315, 6.758, 14.676], [7.084, 4.106, 6.015], [9.862, 6.599, 11.503], [9.249, 1.534, 12.116], [5.923, 1.072, 10.843], [7.292, 6.406, 11.718], [10.009, 3.853, 5.76], [5.543, 4.683, 8.163], [1.857, 7.35, 11.878], [8.172, 8.507, 17.437], [8.416, 7.139, 10.879], [5.2, 5.242, 14.109], [2.066, 8.423, 13.104], [2.164, 1.002, 8.152], [1.114, 0.745, 13.484], [2.068, 5.464, 8.575], [9.989, 2.936, 11.708], [4.085, 2.599, 9.017], [5.306, 2.382, 13.164], [8.352, 6.4, 7.805], [6.032, 5.204, 6.689], [10.206, 9.215, 8.946], [9.443, 3.531, 23.114], [1.937, 10.391, 22.496], [10.261, 3.851, 18.995], [0.14, 8.818, 20.682], [9.888, 1.869, 20.924], [2.93, 9.113, 17.107], [3.38, 8.792, 22.944], [7.784, 9.197, 21.135], [7.686, 4.753, 21.097], [8.857, 8.982, 19.435], [10.022, 8.875, 24.759], [5.873, 3.864, 21.607], [1.968, 1.796, 24.421], [3.149, 1.755, 22.758], [8.807, 5.297, 19.478], [5.094, 5.903, 21.826], [7.355, 3.876, 16.813], [4.197, 3.573, 22.91], [8.754, 1.612, 22.91], [0.727, 0.267, 20.782], [2.995, 8.4, 20.952], [6.878, 4.947, 23.655], [5.977, 0.154, 21.809], [2.955, 5.3, 17.066], [9.834, 7.225, 22.873], [7.28, 7.938, 24.686], [6.005, 6.811, 23.734], [2.392, 0.084, 19.34], [9.948, 10.366, 22.619], [1.572, 3.747, 22.621], [2.049, 8.843, 24.574], [6.967, 2.14, 21.996], [4.036, 7.202, 15.507], [0.694, 7.118, 24.334], [1.791, 7.007, 22.636], [2.081, 1.976, 20.938], [6.085, 7.593, 20.833], [10.278, 5.425, 21.048], [1.96, 5.222, 24.644], [3.596, 1.937, 19.325], [5.633, 2.954, 16.224], [2.489, 5.367, 20.788], [9.031, 1.821, 18.628], [4.782, 0.634, 18.414], [8.788, 5.435, 22.875], [7.482, 7.112, 19.457], [1.046, 3.784, 20.599], [10.014, 7.055, 18.983], [1.235, 7.148, 20.463], [3.091, 5.368, 22.935], [0.58, 3.58, 24.315], [4.892, 7.033, 19.244], [8.45, 8.734, 23.281], [9.964, 1.614, 24.602], [3.81, 8.995, 18.988], [4.859, 0.496, 15.507], [5.703, 5.264, 17.728], [7.447, 0.028, 23.278], [3.781, 5.312, 18.865], [9.984, 5.405, 24.655], [9.186, 7.006, 14.936], [5.464, 8.583, 22.497], [7.488, 7.051, 22.303], [5.385, 9.441, 20.238], [4.01, 6.958, 23.996], [4.376, 0.216, 23.182], [5.689, 7.7, 13.388], [8.222, 5.842, 17.457], [2.277, 7.256, 16.385], [4.601, 1.524, 21.091], [4.809, 3.756, 19.848], [0.756, 10.464, 24.208], [9.559, 7.288, 16.695], [6.347, 0.292, 17.053], [0.41, 8.613, 16.714], [9.232, 4.027, 15.948], [6.465, 4.576, 12.5], [10.053, 5.052, 14.276], [7.743, 0.276, 18.969], [1.854, 0.757, 14.908], [2.358, 3.646, 19.024], [6.447, 7.025, 17.64], [6.557, 6.868, 15.736], [3.567, 9.03, 13.048], [5.52, 8.7, 17.597], [4.016, 2.267, 15.129], [0.048, 1.841, 17.244], [1.144, 3.784, 16.956], [1.203, 9.777, 12.796], [2.818, 1.999, 17.165], [1.34, 3.893, 14.896], [0.524, 5.997, 16.511], [10.003, 1.028, 13.458], [7.708, 1.808, 12.479], [1.412, 0.152, 17.055], [2.378, 7.193, 18.752], [10.221, 0.035, 18.969]]}, "structure_after_r2SCAN": {"cell_angstrom": [10.5, 10.5, 30.0], "elements": "O O Si Si Si O O O Si O O Si O O Si O Si O Si Si O O O O O Si O Si O O O O Si O Si Si O O Si O O O O Si O O O O O O Si O O Si O O O O O O Si O Si O Si Si O O O Si Si O O O O O O O Hf O O Hf O Hf O Hf Hf O Hf O Hf Hf O O Hf O O O Hf O O O O O O Hf O O Hf O O Hf O O Hf O Hf O Hf O Hf Hf Hf O Hf O Hf O O O Hf O O O O O O O O O Hf O O Hf Ta Ce O O Ce Ce O O O Ta O O O Ce O Ce O O O O O O Ce O O", "tags": "1110001110011001101110100001111000000010001001111010111100111110101110002211112111212211122112112221222112211121111121111221221112121211221111121111111111111111111111111", "positions_angstrom": [[5.239, 9.169, 10.952], [9.479, 0.63, 10.831], [0.909, 6.359, 11.146], [5.177, 0.056, 6.98], [10.236, 8.836, 7.366], [8.065, 0.122, 8.679], [1.256, 4.852, 11.769], [3.447, 0.48, 10.301], [6.156, 1.417, 12.4], [1.141, 4.42, 7.759], [4.697, 5.555, 5.799], [1.085, 3.228, 11.538], [8.276, 4.602, 13.551], [2.021, 5.082, 5.394], [1.091, 3.98, 6.193], [1.676, 7.89, 14.455], [5.124, 9.14, 12.594], [6.965, 6.523, 6.942], [9.03, 9.954, 9.813], [4.634, 4.121, 9.371], [1.1, 6.327, 9.547], [5.476, 10.496, 8.543], [8.184, 6.751, 9.339], [4.266, 1.364, 6.58], [8.49, 2.088, 6.95], [3.159, 6.142, 5.925], [2.283, 10.496, 5.609], [5.017, 10.543, 10.094], [7.858, 4.047, 18.772], [1.705, 2.644, 10.166], [5.476, 4.199, 10.718], [9.384, 10.019, 6.57], [2.674, 8.983, 6.123], [4.204, 9.258, 6.7], [2.622, 1.268, 6.593], [8.585, 3.684, 6.606], [8.774, 4.814, 7.786], [2.877, 6.382, 7.512], [2.823, 1.713, 9.455], [6.706, 0.15, 6.373], [2.934, 7.616, 5.241], [1.292, 8.655, 6.954], [7.985, 2.35, 16.927], [8.154, 0.487, 7.101], [1.854, 2.555, 6.014], [8.378, 8.837, 10.796], [3.235, 4.936, 9.549], [5.925, 10.474, 13.1], [1.75, 2.256, 12.67], [9.471, 7.399, 7.173], [5.366, 7.028, 14.731], [7.084, 4.106, 6.015], [9.845, 6.657, 11.481], [9.241, 1.656, 12.058], [5.882, 1.209, 10.818], [7.264, 6.548, 11.733], [10.009, 3.853, 5.76], [5.543, 4.683, 8.163], [1.783, 7.494, 11.88], [8.225, 8.963, 17.444], [8.405, 7.208, 10.859], [5.288, 5.472, 14.255], [2.054, 8.606, 13.069], [2.164, 1.002, 8.152], [1.106, 0.959, 13.491], [2.068, 5.464, 8.575], [9.971, 3.037, 11.583], [4.08, 2.633, 9.011], [5.331, 2.592, 13.145], [8.352, 6.4, 7.805], [6.032, 5.204, 6.689], [10.206, 9.215, 8.946], [9.504, 4.056, 23.134], [1.999, 10.917, 22.515], [10.321, 4.363, 19.016], [0.201, 9.317, 20.708], [9.948, 2.386, 20.939], [2.981, 9.558, 17.118], [3.441, 9.317, 22.964], [7.853, 9.733, 21.147], [7.74, 5.281, 21.112], [8.917, 9.458, 19.456], [10.083, 9.401, 24.779], [5.944, 4.391, 21.649], [2.029, 2.322, 24.44], [3.21, 2.28, 22.777], [8.871, 5.793, 19.499], [5.152, 6.433, 21.857], [7.383, 4.347, 16.86], [4.258, 4.099, 22.93], [8.816, 2.138, 22.93], [0.779, 0.766, 20.805], [3.069, 8.919, 20.968], [6.94, 5.473, 23.675], [6.042, 0.661, 21.83], [3.014, 5.757, 17.096], [9.895, 7.751, 22.893], [7.342, 8.464, 24.705], [6.066, 7.337, 23.754], [2.442, 0.587, 19.354], [10.01, 10.892, 22.639], [1.634, 4.273, 22.641], [2.11, 9.368, 24.594], [7.018, 2.664, 22.019], [4.094, 7.576, 15.515], [0.756, 7.643, 24.354], [1.853, 7.532, 22.655], [2.134, 2.486, 20.962], [6.128, 8.101, 20.858], [10.341, 5.945, 21.074], [2.022, 5.748, 24.663], [3.663, 2.432, 19.361], [5.686, 3.354, 16.307], [2.551, 5.877, 20.8], [9.096, 2.315, 18.638], [4.803, 1.115, 18.408], [8.849, 5.96, 22.895], [7.54, 7.629, 19.491], [1.107, 4.288, 20.618], [10.072, 7.56, 19.002], [1.302, 7.652, 20.482], [3.153, 5.893, 22.955], [0.641, 4.105, 24.335], [4.952, 7.544, 19.258], [8.512, 9.26, 23.3], [10.025, 2.14, 24.622], [3.885, 9.51, 18.998], [4.915, 0.927, 15.533], [5.757, 5.746, 17.789], [7.509, 0.554, 23.298], [3.836, 5.811, 18.894], [10.046, 5.931, 24.675], [9.223, 7.431, 14.955], [5.526, 9.108, 22.517], [7.547, 7.585, 22.323], [5.461, 9.954, 20.243], [4.071, 7.484, 24.015], [4.437, 0.741, 23.202], [5.725, 7.887, 13.39], [8.274, 6.324, 17.508], [2.339, 7.689, 16.404], [4.652, 2.017, 21.101], [4.864, 4.27, 19.903], [0.817, 10.99, 24.228], [9.628, 7.744, 16.704], [6.421, 0.762, 17.068], [0.461, 9.087, 16.68], [9.256, 4.529, 16.0], [6.469, 4.739, 12.535], [10.034, 5.448, 14.272], [7.798, 0.753, 18.94], [1.824, 1.051, 14.92], [2.421, 4.124, 19.042], [6.504, 7.51, 17.673], [6.613, 7.249, 15.769], [3.566, 9.156, 12.968], [5.582, 9.185, 17.592], [4.07, 2.701, 15.147], [0.12, 2.319, 17.296], [1.2, 4.257, 16.986], [1.224, 9.99, 12.807], [2.857, 2.491, 17.126], [1.318, 4.302, 14.906], [0.577, 6.452, 16.587], [9.987, 1.21, 13.43], [7.702, 1.95, 12.424], [1.466, 0.601, 17.096], [2.44, 7.667, 18.769], [10.269, 0.526, 19.002]]}, "run_times": ["melt and quench of 2 cells with the learned potential PET-MAD, 64 runs (169 atoms): 2,068 to 5,326 s each on 4 vCPUs (AMD EPYC, Intel Xeon).", "r²SCAN relaxation, 127 runs (169 atoms): 461 to 5,617 s each on 16 vCPUs (AMD EPYC, Intel Xeon).", "HSE06 single point, 4 runs (169 atoms): 771 to 1,297 s each on 16 vCPUs (AMD EPYC, Intel Xeon)."]}